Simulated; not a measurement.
{"material": "amorphous SiO₂/largely crystalline HfO₂ with an oxide layer of 75% Ge and 25% Po", "family": "dipole layers between amorphous silica and largely crystalline hafnia", "design": {"dopant": "Po", "codopant": "Ge", "share": 75}, "added_cations_1e14_per_cm2": {"Ge": 5.44, "Po": 1.81}, "method": "Learned potentials made this structure. NEP89 quenched the two films, and PET-MAD relaxed them, and then, with every mass set to 25 u, melted the middle of the stack at 5000 K, held it at 3200 K for 4.5 ps, cooled it to 1400 K in 9 ps and then to 100 K, and relaxed it. r²SCAN at 500 eV (PAW, Γ point, dipole correction) then relaxed it for up to 12 steps, towards 0.12 eV/Å. Atoms tagged 0 stayed where the potentials put them, and those tagged 2 moved as one body. The undoped stacks' and crystalline oxides' values were calculated beforehand in the DFT code, with the same PAW files. A threshold shift is the vacuum step of a blank, which is the same stack with a layer of HfO₂, less this stack's.", "check_against_measurements": "This method missed its check: for six elements, differences between mean shifts were 0.32 V off, where 0.25 was allowed and predicting no change gives 0.44. That supports a large change's direction, and not its size. The other quantities are unchecked. No measured shift was compared for Ge. No measured shift was compared for Po.", "limits": "There is no silicon channel, gate metal or fixed charge, and the layer was put at the interface by hand. The potentials have no explicit long-range electrostatics. PET-MAD's energies favour large dipoles more than r²SCAN's do, so it probably exaggerates differences between layers. The slab's free faces can set its gap. The melt's height is fixed by an assumed volume for each oxide, which the added thickness mostly repeats.", "note": "This is one small glass. Its step scatters from glass to glass by 0.6 to 1.2 V, depending on the layer, so only the mean of many is a prediction. A state's shares are as the DFT code divides it among the atoms, and another division would give other shares.", "zero_of_the_shifts": "The blank only adds HfO₂ to HfO₂, which should shift nothing, yet its vacuum step lies 0.26 ± 0.05 V from that of the stack with no layer, for an unknown cause. So the zero of these shifts is unsure by about that much, and those from the blank were mostly more negative than the measured ones.", "threshold_shift_of_all_cells_V": {"mean": -0.609, "standard_error": 0.074, "cells": 126, "mean_from_the_stack_with_no_layer": -0.348}, "r2SCAN": {"vacuum_step_hafnia_less_silica_eV": -0.963, "slab_gap_eV": 2.995, "highest_filled_state_shares": {"Si": 0.0, "O": 0.96, "Hf": 0.04, "Ge": 0.0, "Po": 0.0}, "lowest_empty_state_shares": {"Si": 0.01, "O": 0.5, "Hf": 0.03, "Ge": 0.08, "Po": 0.38}, "threshold_shift_V": -1.058, "largest_force_left_eV_per_angstrom": 0.289, "dopants": {"Ge": {"effective_coordination_number": 4.47, "oxygen_bond_angstrom": 1.804, "share_of_its_oxygens_on_Si": 0.16, "share_of_its_oxygens_on_Hf": 0.72}, "Po": {"effective_coordination_number": 3.96, "oxygen_bond_angstrom": 2.11, "share_of_its_oxygens_on_Si": 0.25, "share_of_its_oxygens_on_Hf": 0.25}}, "Si_O_Si_bridges": 42, "oxygens_on_one_Si": 12, "O_O_bonds": 0}, "structure_from_the_learned_potentials": {"cell_angstrom": [10.5, 10.5, 29.0], "elements": "Si O O Si O O Si O O O O O O O O O O O Si Si O Si O O O O Si Si O O Si O O Si Si O Si O Si Si O O O O Si Si O O O O O O O Si Si O O O Si Si Si O O Si O O O Si O O O Si O Hf Hf O Hf O O O Hf O O Hf O O O O O O Hf Hf Hf O O O O Hf O Hf Hf O O Hf Hf O O Hf O Hf Hf O Hf O Hf O Hf O O O O O Hf O O Hf O O O Hf O O O O O O O O O O O Hf O Hf Ge Ge O Ge O Ge Ge O O O O Po O O Ge O O O O O O O O Po", "tags": "110110010111001001101111011001000100010100000111100100100011011010001010111222122112212221121211222211121221122221121111221122121121211221221112111111111111111111111111", "positions_angstrom": [[3.875, 9.821, 11.369], [3.637, 6.777, 9.598], [6.627, 9.704, 5.315], [8.804, 0.927, 13.773], [7.488, 6.217, 12.334], [6.718, 4.893, 7.509], [4.509, 2.993, 8.222], [5.9, 2.896, 9.042], [7.6, 8.615, 7.607], [2.506, 0.184, 11.556], [8.64, 2.498, 14.196], [7.897, 9.667, 10.228], [5.556, 5.339, 5.172], [1.045, 4.351, 5.832], [4.232, 9.831, 9.787], [8.348, 3.036, 8.172], [1.243, 9.675, 5.446], [7.294, 4.804, 10.092], [0.999, 6.017, 10.992], [0.204, 8.68, 6.222], [3.774, 8.241, 11.787], [9.179, 9.808, 11.313], [5.001, 10.42, 12.35], [1.118, 7.335, 10.014], [4.457, 6.346, 7.291], [0.59, 2.109, 10.822], [3.732, 6.734, 11.194], [7.862, 9.688, 6.392], [9.864, 2.401, 6.135], [1.014, 4.714, 10.058], [4.021, 10.445, 8.332], [7.293, 3.114, 5.724], [2.915, 6.08, 5.198], [1.32, 3.183, 9.764], [3.371, 5.82, 8.354], [4.822, 3.277, 6.642], [7.117, 3.914, 8.752], [9.168, 7.556, 9.326], [1.555, 5.878, 6.088], [6.719, 6.069, 10.941], [3.652, 4.265, 8.771], [3.831, 10.454, 5.211], [1.917, 5.953, 7.669], [3.85, 1.557, 8.421], [6.113, 4.17, 6.17], [2.051, 1.742, 11.534], [5.131, 5.913, 11.532], [10.146, 5.981, 11.807], [7.298, 0.31, 13.887], [1.891, 1.73, 6.064], [5.171, 9.845, 7.35], [2.787, 2.699, 10.42], [8.015, 0.734, 6.88], [0.844, 2.901, 6.569], [1.442, 7.277, 15.265], [9.223, 9.119, 5.714], [2.683, 10.059, 7.496], [0.941, 3.118, 8.182], [0.082, 8.359, 9.339], [7.756, 8.346, 9.223], [2.395, 0.167, 6.009], [2.441, 5.987, 11.803], [8.962, 8.616, 12.405], [8.362, 2.306, 6.701], [10.474, 9.636, 10.354], [4.749, 7.971, 5.292], [0.517, 7.113, 5.831], [4.431, 6.442, 5.677], [6.656, 7.368, 9.935], [0.293, 8.938, 7.829], [2.311, 2.333, 13.03], [5.069, 9.499, 5.751], [9.878, 3.79, 20.016], [4.481, 2.025, 19.426], [8.341, 9.565, 19.128], [3.734, 9.065, 22.009], [4.851, 7.317, 22.298], [6.216, 0.314, 23.77], [7.764, 7.82, 14.631], [3.732, 5.57, 22.009], [4.849, 0.316, 22.295], [2.125, 5.944, 16.111], [10.142, 0.045, 20.216], [7.514, 9.059, 23.398], [3.734, 2.068, 22.007], [2.399, 9.531, 19.425], [8.984, 5.563, 22.01], [6.26, 2.06, 21.812], [8.658, 0.31, 23.82], [8.997, 5.152, 14.74], [4.286, 9.089, 19.037], [2.266, 9.064, 23.402], [10.18, 5.735, 19.508], [3.41, 3.818, 23.822], [0.752, 6.921, 13.901], [5.445, 2.594, 17.811], [8.658, 3.808, 23.819], [4.848, 3.818, 22.295], [8.663, 7.312, 23.826], [7.511, 2.059, 23.396], [6.834, 8.168, 16.351], [8.627, 7.069, 19.829], [4.478, 3.941, 20.164], [2.263, 2.066, 23.398], [3.81, 9.874, 15.822], [0.967, 3.816, 23.771], [8.985, 9.059, 22.009], [10.31, 9.824, 16.51], [4.586, 5.282, 17.799], [10.102, 7.311, 22.301], [10.098, 3.811, 22.296], [1.014, 9.054, 21.818], [7.514, 5.56, 23.398], [6.542, 8.67, 19.001], [6.794, 6.572, 19.425], [3.415, 7.318, 23.828], [9.426, 2.21, 18.767], [0.662, 7.348, 20.197], [4.859, 0.207, 20.155], [2.639, 2.157, 18.921], [6.262, 9.058, 21.814], [6.222, 7.312, 23.772], [2.16, 1.552, 17.141], [7.027, 6.571, 17.45], [6.217, 3.814, 23.77], [2.263, 5.566, 23.401], [4.82, 8.422, 17.079], [1.01, 2.06, 21.814], [5.305, 2.854, 13.308], [9.246, 6.708, 13.4], [6.261, 5.561, 21.813], [0.232, 1.113, 17.694], [1.011, 5.56, 21.816], [1.734, 4.934, 18.899], [8.213, 9.485, 17.052], [3.409, 0.317, 23.82], [8.983, 2.059, 22.006], [8.879, 3.07, 17.065], [0.972, 7.311, 23.777], [0.968, 0.316, 23.771], [1.808, 10.26, 16.184], [3.479, 5.608, 19.631], [7.048, 4.574, 18.99], [10.099, 0.31, 22.296], [0.801, 9.13, 19.883], [3.883, 6.79, 16.67], [3.101, 7.179, 18.252], [8.512, 3.682, 15.478], [6.69, 4.049, 15.86], [1.236, 4.831, 17.176], [6.07, 4.195, 17.604], [10.197, 8.964, 18.438], [4.802, 7.152, 20.135], [5.149, 6.469, 15.448], [5.532, 9.27, 14.908], [6.56, 9.108, 13.128], [0.32, 7.987, 16.129], [7.962, 0.989, 19.067], [3.72, 2.58, 14.032], [2.928, 8.01, 15.369], [3.6, 1.411, 15.332], [1.489, 3.304, 16.457], [10.176, 5.504, 17.545], [9.791, 0.199, 14.806], [3.998, 0.213, 17.633], [9.212, 0.68, 12.195], [3.762, 4.236, 14.752], [5.598, 4.841, 14.069]]}, "structure_after_r2SCAN": {"cell_angstrom": [10.5, 10.5, 29.0], "elements": "Si O O Si O O Si O O O O O O O O O O O Si Si O Si O O O O Si Si O O Si O O Si Si O Si O Si Si O O O O Si Si O O O O O O O Si Si O O O Si Si Si O O Si O O O Si O O O Si O Hf Hf O Hf O O O Hf O O Hf O O O O O O Hf Hf Hf O O O O Hf O Hf Hf O O Hf Hf O O Hf O Hf Hf O Hf O Hf O Hf O O O O O Hf O O Hf O O O Hf O O O O O O O O O O O Hf O Hf Ge Ge O Ge O Ge Ge O O O O Po O O Ge O O O O O O O O Po", "tags": "110110010111001001101111011001000100010100000111100100100011011010001010111222122112212221121211222211121221122221121111221122121121211221221112111111111111111111111111", "positions_angstrom": [[3.727, 9.838, 11.347], [3.547, 6.832, 9.563], [6.627, 9.704, 5.315], [8.585, 1.15, 13.617], [7.348, 6.314, 12.302], [6.718, 4.893, 7.509], [4.509, 2.993, 8.222], [5.901, 2.894, 9.037], [7.6, 8.615, 7.607], [2.32, 0.157, 11.422], [8.375, 2.728, 13.982], [7.746, 9.712, 10.168], [5.556, 5.339, 5.172], [1.045, 4.351, 5.832], [4.212, 9.843, 9.796], [8.348, 3.036, 8.172], [1.243, 9.675, 5.446], [7.236, 4.83, 10.088], [0.868, 6.05, 10.995], [0.204, 8.68, 6.222], [3.657, 8.253, 11.767], [9.009, 9.911, 11.247], [4.749, 10.47, 12.408], [1.029, 7.397, 10.059], [4.457, 6.346, 7.291], [0.45, 2.126, 10.752], [3.612, 6.757, 11.153], [7.862, 9.688, 6.392], [9.864, 2.401, 6.135], [0.891, 4.752, 10.043], [4.021, 10.445, 8.332], [7.293, 3.114, 5.724], [2.915, 6.08, 5.198], [1.22, 3.225, 9.761], [3.371, 5.82, 8.354], [4.822, 3.277, 6.642], [7.117, 3.914, 8.752], [9.095, 7.598, 9.359], [1.555, 5.878, 6.088], [6.62, 6.101, 10.896], [3.652, 4.265, 8.771], [3.831, 10.454, 5.211], [1.917, 5.953, 7.669], [3.85, 1.557, 8.421], [6.113, 4.17, 6.17], [1.891, 1.722, 11.463], [5.021, 5.938, 11.45], [9.977, 6.003, 11.756], [7.114, 0.473, 13.801], [1.891, 1.73, 6.064], [5.171, 9.845, 7.35], [2.672, 2.72, 10.419], [8.015, 0.734, 6.88], [0.844, 2.901, 6.569], [1.232, 7.507, 15.03], [9.223, 9.119, 5.714], [2.683, 10.059, 7.496], [0.941, 3.118, 8.182], [0.004, 8.406, 9.346], [7.676, 8.363, 9.21], [2.395, 0.167, 6.009], [2.342, 5.974, 11.76], [8.788, 8.765, 12.385], [8.362, 2.306, 6.701], [10.328, 9.707, 10.323], [4.749, 7.971, 5.292], [0.517, 7.113, 5.831], [4.431, 6.442, 5.677], [6.562, 7.384, 9.882], [0.293, 8.938, 7.829], [2.098, 2.279, 12.972], [5.069, 9.499, 5.751], [9.664, 3.971, 19.806], [4.413, 2.261, 19.103], [8.143, 9.661, 18.922], [3.588, 9.274, 21.77], [4.706, 7.526, 22.059], [6.071, 0.523, 23.531], [7.495, 7.888, 14.571], [3.587, 5.78, 21.77], [4.703, 0.525, 22.056], [1.822, 6.163, 15.916], [9.941, 0.24, 19.983], [7.369, 9.269, 23.16], [3.588, 2.277, 21.768], [2.193, 9.783, 19.2], [8.839, 5.772, 21.771], [6.115, 2.269, 21.573], [8.513, 0.519, 23.581], [9.002, 5.308, 14.657], [4.078, 9.306, 18.912], [2.12, 9.273, 23.163], [9.911, 5.923, 19.306], [3.264, 4.027, 23.583], [0.655, 7.173, 13.608], [5.405, 2.979, 17.583], [8.513, 4.018, 23.58], [4.703, 4.028, 22.056], [8.518, 7.521, 23.587], [7.366, 2.268, 23.157], [6.542, 8.254, 16.31], [8.38, 7.318, 19.611], [4.286, 4.146, 19.937], [2.118, 2.275, 23.158], [3.6, 10.076, 15.721], [0.822, 4.026, 23.532], [8.84, 9.269, 21.77], [10.086, 10.024, 16.32], [4.244, 5.447, 17.608], [9.957, 7.521, 22.062], [9.953, 4.02, 22.057], [0.869, 9.264, 21.579], [7.368, 5.77, 23.16], [6.351, 8.725, 18.671], [6.553, 6.69, 19.418], [3.27, 7.528, 23.589], [9.136, 2.359, 18.62], [0.399, 7.553, 19.992], [4.722, 0.434, 19.928], [2.556, 2.445, 18.616], [6.116, 9.267, 21.575], [6.076, 7.521, 23.533], [1.871, 1.808, 16.946], [6.581, 6.492, 17.306], [6.072, 4.024, 23.531], [2.118, 5.776, 23.162], [4.522, 8.54, 16.969], [0.865, 2.269, 21.575], [5.093, 2.986, 13.226], [9.115, 6.853, 13.326], [6.116, 5.771, 21.574], [-0.036, 1.336, 17.521], [0.866, 5.769, 21.577], [1.426, 5.114, 18.668], [8.014, 9.561, 16.858], [3.264, 0.527, 23.581], [8.838, 2.268, 21.767], [8.614, 3.257, 16.912], [0.826, 7.52, 23.538], [0.822, 0.525, 23.532], [1.602, 10.429, 16.119], [3.179, 5.774, 19.433], [6.889, 4.773, 18.937], [9.954, 0.52, 22.057], [0.608, 9.331, 19.659], [3.573, 6.951, 16.55], [2.76, 7.346, 18.121], [8.325, 3.869, 15.312], [6.538, 4.339, 15.62], [0.896, 5.049, 16.952], [5.959, 4.654, 17.411], [10.024, 9.135, 18.21], [4.57, 7.334, 19.923], [4.81, 6.627, 15.275], [5.391, 9.43, 14.896], [6.4, 9.25, 13.145], [0.002, 8.194, 15.77], [7.706, 1.078, 18.865], [3.503, 2.717, 13.911], [2.692, 8.237, 15.212], [3.359, 1.618, 15.266], [1.123, 3.515, 16.231], [9.854, 5.758, 17.349], [9.615, 0.494, 14.653], [3.914, 0.404, 17.487], [8.973, 0.828, 12.05], [3.456, 4.392, 14.559], [5.309, 5.009, 13.949]]}, "run_times": ["melt and quench of 2 cells with the learned potential PET-MAD, 64 runs (168 atoms): 3,401 to 5,595 s each on 4 vCPUs (AMD EPYC, Intel Xeon).", "r²SCAN relaxation, 128 runs (168 atoms): 415 to 2,333 s each on 16 vCPUs (AMD EPYC, Intel Xeon).", "HSE06 single point, 4 runs (168 atoms): 967 to 1,011 s each on 16 vCPUs (AMD EPYC)."]}